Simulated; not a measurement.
{"formula": "Zr2NiRhCu2In2", "space_group": "P-4m2", "property": "orbital make-up of the electronic states", "method": {"name": "r²SCAN, with Löwdin's projections of the states", "program": "our DFT code", "known_error": "In our tests on 61 crystals, our DFT code and VASP agreed within 0.05 eV on a centre and 1 point on a share nine times in ten, but another choice of orbitals often changes a share by 10 to 60% of itself, and typically moves a centre by 0.1 eV, or by 0.3 for an early metal's d and 0.7 for a metal's p."}, "notes": ["Our DFT code projects the states on free atoms' orbitals, made orthogonal by Löwdin's method, and our own script averages over energy, so counts and shares are approximate.", "A shell's centre is the mean energy of the middle 80% of its filled states, over all its element's atoms, and its marks are the means around their 10% and 90% points. Its count includes its share of the bonds, so a formally empty shell has one too.", "Energies are from the Fermi level, and states are counted down to −12 eV, or −17 for Zr 4d, In 5s and In 5p. A shell may have gaps between its marks, so its centre is a mean and needn't be a level. Weight in a distant band can pull a mark far out, and the centre too.", "Densities of states are of both spins, and are converged to about 5%, except beside narrow peaks and in dips. Those at the Fermi level are averaged over about 0.1 eV, so beside a steep edge they take in its tail.", "The rest of the states lies in shells that aren't named, such as most elements' outer s, or in no orbital, as between the atoms. Most metals' empty p shells aren't projected on, so their neighbours' counts and shares take in part of that weight.", "These states are calculated without spin–orbit coupling, which would split In 5p."], "values": {"filled_shells": {"Zr 4d": {"electrons_per_atom": 3.2, "centre_eV": -2.41, "lower_mark_eV": -5.3, "upper_mark_eV": -0.3}, "Ni 3d": {"electrons_per_atom": 8.9, "centre_eV": -1.74, "lower_mark_eV": -2.8, "upper_mark_eV": -0.8}, "Rh 4d": {"electrons_per_atom": 8.4, "centre_eV": -2.52, "lower_mark_eV": -4.2, "upper_mark_eV": -1.1}, "Cu 3d": {"electrons_per_atom": 9.7, "centre_eV": -3.34, "lower_mark_eV": -4.0, "upper_mark_eV": -2.3}, "In 5s": {"electrons_per_atom": 1.1, "centre_eV": -6.59, "lower_mark_eV": -8.1, "upper_mark_eV": -2.5}, "In 5p": {"electrons_per_atom": 2.6, "centre_eV": -3.04, "lower_mark_eV": -5.4, "upper_mark_eV": -0.5}}, "states_at_the_fermi_level_per_eV_per_atom": 0.62, "mean_states_per_eV_per_atom_in_ranges_from_the_fermi_level": {"−1.5 to 0 eV": 0.65, "−0.3 to 0 eV": 0.68, "0 to 0.3 eV": 0.49, "0 to 1.5 eV": 0.32}, "shares_at_the_fermi_level_percent": {"Zr 4d": 45, "In 5p": 15, "Rh 4d": 12, "Ni 3d": 10, "Cu 3d": 9, "In 5s": 1, "the rest": 7}, "states_at_the_fermi_level_per_eV_per_atom_of_its_element": {"Zr 4d": 1.13, "Ni 3d": 0.5, "Rh 4d": 0.6, "Cu 3d": 0.24, "In 5s": 0.019, "In 5p": 0.38}}, "structure": {"cell": {"a": 4.509, "c": 6.413}, "sites": [["Zr", "2g", 0, 0.5, 0.2461], ["Ni", "1a", 0, 0, 0], ["Rh", "1c", 0.5, 0.5, 0.5], ["Cu", "1b", 0.5, 0.5, 0], ["Cu", "1d", 0, 0, 0.5], ["In", "2g", 0, 0.5, 0.7569]], "relaxed_in": "r²SCAN", "starting_structure": "a calculated one from the Open Quantum Materials Database"}, "ground_state": {"method": "r²SCAN", "program": "our DFT code", "energy_above_hull_meV_per_atom": 30, "magnetic_order": "none"}, "notes_on_the_results": {"notes": ["Within 1.5 eV of the Fermi level the density of states, per eV and atom and averaged over about 0.1 eV, is highest (1.05) at the lower end of that range. Within 1.5 eV of the Fermi level it is lowest (0.17) at +0.50 eV."]}, "run_times": {"this_property": ["Our DFT code, r²SCAN single point with density of states (8 atoms, 384 k-points, 2,250-point k-mesh for the density of states): 29 s on 16 vCPUs (AMD EPYC)."]}}